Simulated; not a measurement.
{"formula": "SrYbZn2O2S2", "space_group": "P3m1", "property": "electric field gradients and quadrupole couplings", "method": {"name": "r²SCAN", "program": "dft", "known_error": "In our tests on 74 crystals, 83 quadrupole couplings of various elements lay typically 10% from the measured ones, and within 25% four times in five, though small ones can be far off."}, "notes": ["The gradients are for atoms at rest. Vzz is the tensor's principal value of largest size. A coupling is the size of eQVzz/h, for the isotope's tabulated quadrupole moment Q (Stone, IAEA, INDC(NDS)-0833, 2021). A site's number counts its element's sites in the structure's order.", "Spin–orbit coupling is left out, which can move the gradients at and beside Yb. In our tests it moved some heavy elements' by next to nothing, and Bi's in Bi₂Se₃ by over half.", "The remaining notes are on the crystal's structure and ground state.", "r²SCAN binds trivalent Yb too weakly, by about 0.6 eV for each Yb atom beyond its usual error, and divalent YbCl₂ by 0.4, in our tests against measurement."], "caution": "The crystal's structure or ground state is in some doubt; see the notes after the results.", "structure": {"cell": {"a": 3.829, "c": 11.428}, "sites": [["Sr", "1a", 0, 0, 0], ["Yb", "1b", "1/3", "2/3", 0.5029], ["Zn", "1c", "2/3", "1/3", 0.2779], ["Zn", "1c", "2/3", "1/3", 0.7611], ["O", "1c", "2/3", "1/3", 0.4446], ["O", "1c", "2/3", "1/3", 0.9267], ["S", "1a", 0, 0, 0.6828], ["S", "1b", "1/3", "2/3", 0.2018]], "relaxed_in": "r²SCAN", "starting_structure": "a calculated one from the Open Quantum Materials Database"}, "values": {"sites": {"Sr": {"Vzz_1e21_V_per_m2": 8.46, "asymmetry": 0.0, "isotope": "87Sr", "quadrupole_coupling_size_MHz": 62.4, "highest_NQR_line_MHz": 10.4}, "Yb": {"Vzz_1e21_V_per_m2": null}, "Zn1": {"Vzz_1e21_V_per_m2": -5.73, "asymmetry": 0.0, "Vzz_axis": "along c (towards a neighbouring O)", "isotope": "67Zn", "quadrupole_coupling_size_MHz": 16.9, "highest_NQR_line_MHz": 5.07}, "Zn2": {"Vzz_1e21_V_per_m2": -6.48, "asymmetry": 0.0, "Vzz_axis": "along c (towards a neighbouring O)", "isotope": "67Zn", "quadrupole_coupling_size_MHz": 19.1, "highest_NQR_line_MHz": 5.74}, "O1": {"Vzz_1e21_V_per_m2": 4.48, "asymmetry": 0.0, "isotope": "17O", "quadrupole_coupling_size_MHz": 2.77, "highest_NQR_line_MHz": 0.832}, "O2": {"Vzz_1e21_V_per_m2": 5.71, "asymmetry": 0.0, "isotope": "17O", "quadrupole_coupling_size_MHz": 3.53, "highest_NQR_line_MHz": 1.06}, "S1": {"Vzz_1e21_V_per_m2": -4.53, "asymmetry": 0.0, "isotope": "33S", "quadrupole_coupling_size_MHz": 7.6, "highest_NQR_line_MHz": 3.8}, "S2": {"Vzz_1e21_V_per_m2": -3.99, "asymmetry": 0.0, "isotope": "33S", "quadrupole_coupling_size_MHz": 6.7, "highest_NQR_line_MHz": 3.35}}}, "ground_state": {"method": "r²SCAN", "program": "dft", "energy_above_hull_meV_per_atom": 104, "magnetic_order": "none"}, "notes_on_the_results": {"notes": ["In 10²¹ V/m², Vzz comes out as +24.2 (asymmetry 0.00) at Yb. That isn't given as a value, since the f shell may be partly filled, and this calculation can't be relied on for which of its orbitals are filled.", "At Sr, O1, O2, S1 and S2, a coarser mesh of k-points may change the gradient by up to a quarter, or by 0.04 × 10²¹ V/m² where it is small.", "The remaining notes are on the crystal's structure and ground state.", "r²SCAN puts ytterbium's filled 4f states too high, which often closes a gap. In that functional the crystal's electrons nearly fill whole bands, so the real one may well be a semiconductor.", "Spin–orbit coupling takes the ground state's density of states at the Fermi level from 0.23 to 0.00 per eV per atom."]}, "run_times": {"this_property": ["r²SCAN single point with electric field gradients, 2 runs (8 atoms): 29 s (1,734 k-points) and 51 s (3,087 k-points) on 16 vCPUs (Intel Xeon)."]}}